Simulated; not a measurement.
{"formula": "Tl8HgO4", "space_group": "C2/m", "property": "orbital make-up of the electronic states", "method": {"name": "r²SCAN+rVV10, with Löwdin's projections of the states", "program": "our DFT code", "known_error": "In our tests on 61 crystals, our DFT code and VASP agreed within 0.05 eV on a centre and 1 point on a share nine times in ten, but another choice of orbitals often changes a share by 10 to 60% of itself, and typically moves a centre by 0.1 eV, or by 0.3 for an early metal's d and 0.7 for a metal's p."}, "notes": ["Our DFT code projects the states on free atoms' orbitals, made orthogonal by Löwdin's method, and our own script averages over energy, so counts and shares are approximate.", "A shell's centre is the mean energy of the middle 80% of its filled states, over all its element's atoms, and its marks are the means around their 10% and 90% points. Its count includes its share of the bonds, so a formally empty shell has one too.", "What a shell has below the lowest energy that is counted, as in the 2s bands of N, O and F, is left out, so its count can be short.", "Energies are from the Fermi level, and states are counted down to −12 eV, or −17 for Tl 6s and Hg 5d. A shell may have gaps between its marks, so its centre is a mean and needn't be a level. Weight in a distant band can pull a mark far out, and the centre too.", "Densities of states are of both spins, and are converged to about 5%, except beside narrow peaks and in dips. Those at the Fermi level are averaged over about 0.1 eV, so beside a steep edge they take in its tail.", "The rest of the states lies in shells that aren't named, such as most elements' outer s, or in no orbital, as between the atoms. Most metals' empty p shells aren't projected on, so their neighbours' counts and shares take in part of that weight.", "These states are calculated without spin–orbit coupling, which would split Hg 5d and Tl 6p."], "caution": "The crystal's structure or ground state is in some doubt; see the notes after the results.", "structure": {"cell": {"a": 12.113, "b": 7.036, "c": 9.944, "beta": 126.33}, "sites": [["Tl", "4i", 0.1766, 0, 0.6903], ["Tl", "4i", 0.3259, 0, 0.3087], ["Tl", "8j", 0.075, 0.2573, 0.314], ["Hg", "2a", 0, 0, 0], ["O", "4h", 0, 0.2437, 0.5], ["O", "4i", 0.2405, 0, 0.4868]], "relaxed_in": "r²SCAN+rVV10", "starting_structure": "a calculated one from the Alexandria database"}, "values": {"filled_shells": {"Tl 6s": {"electrons_per_atom": 1.6, "centre_eV": -4.77, "lower_mark_eV": -7.0, "upper_mark_eV": -1.2}, "Tl 6p": {"electrons_per_atom": 1.0, "centre_eV": -3.56, "lower_mark_eV": -7.0, "upper_mark_eV": -1.3}, "Hg 5d": {"electrons_per_atom": 9.9, "centre_eV": -6.57, "lower_mark_eV": -6.9, "upper_mark_eV": -6.2}, "O 2p": {"electrons_per_atom": 4.9, "centre_eV": -2.92, "lower_mark_eV": -6.3, "upper_mark_eV": -1.3}}, "states_at_the_fermi_level_per_eV_per_atom": 0.007, "mean_states_per_eV_per_atom_in_ranges_from_the_fermi_level": {"−1.5 to 0 eV": 0.33, "−0.3 to 0 eV": 0.049, "0 to 0.3 eV": 0.015, "0 to 1.5 eV": 0.11}, "shares_at_the_fermi_level_percent": {"O 2p": 31, "Tl 6s": 27, "Tl 6p": 21, "the rest": 21}, "states_at_the_fermi_level_per_eV_per_atom_of_its_element": {"Tl 6s": 0.003, "Tl 6p": 0.003, "Hg 5d": 0.0, "O 2p": 0.007}}, "ground_state": {"method": "r²SCAN+rVV10", "program": "our DFT code", "energy_above_hull_meV_per_atom": 58, "magnetic_order": "none"}, "notes_on_the_results": {"notes": ["Within 1.5 eV of the Fermi level the density of states, per eV and atom and averaged over about 0.1 eV, is highest (0.90) at −1.45 eV. It stays above half of that from −2.73 to −1.07 eV, which reaches beyond those 1.5 eV. Within 1.5 eV of the Fermi level it is lowest (0.004) at +0.05 eV.", "The remaining notes are on the crystal's structure and ground state.", "The ground state's bands, in r²SCAN+rVV10, touch or overlap only slightly, and that functional can close a real gap."]}, "run_times": {"this_property": ["Our DFT code, r²SCAN+rVV10 single point with density of states (13 atoms, 5×5×5 k-mesh, 12×12×12 k-mesh for the density of states): 1.7 min on 16 vCPUs (Intel Xeon)."]}}